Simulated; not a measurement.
{"material": "amorphous In₄₇Sn₃₁Ga₂₂ oxide", "family": "amorphous oxide semiconductors", "design": {"base": "In", "second": "Sn", "second_percent": 31, "third": "Ga", "third_percent": 22, "fourth": null, "fourth_percent": 0}, "nominal_atomic_percent": {"Ga": 8.29, "In": 17.7, "O": 62.34, "Sn": 11.68}, "method": "One cell of this glass, which learned potentials quenched from the melt and DFT then relaxed. One cell's values scatter about the glass's. Springs kept the hot anions from pairing. So fast a quench leaves more disorder than a real glass has, and the composition may really crystallise or unmix. VASP then calculated the cells in r²SCAN+rVV10 at one k-point, without spin. A cell counts as relaxed if no force is over 0.15 eV/Å. A learned potential proposes how the ions follow a strain or a field, and directions in which it slides are pinned. That can leave one cell's modulus a fifth too high. The moduli are Voigt's averages, an upper bound. Neighbours are counted within 1.32 times the cation's usual distance to its three nearest anions, and their means are over the cations. The mean bond length averages each kind of bond's median. The formation energy is from the elements' crystals and molecules, whose runs had their own cutoff and k-meshes, with no correction. The electrons' responses are plain r²SCAN's. The spectrum is of independent electrons on a finer mesh, with the empty bands raised by HSE06's shift. Tauc's line is fitted where α is 30,000 to 200,000 per cm, and no gap is given where it ends well below the cells' lowest transitions. The index is at 633 nm, from ε∞ in a finite field, with that spectrum's dispersion.", "check_against_measurements": {"summary": "Against measurements on dense films and bulk glasses of oxides and oxynitrides, this method's mean error, and its root-mean-square error in a change, were: density 1% low and 5% (45 cases); Young's modulus 18% low and 21% (29 cases); index 1% high and 3% (34 cases); dielectric constant κ 3% low and 37% (76 cases); Tauc gap 13% low and 23% (31 cases, and 1 with no value). Over amorphous materials of all sorts, they were 1% high and 2% for 50 bond lengths, and 1% high and 13% for 53 coordination numbers. No formation energy or thermal conductivity was compared.", "properties": {"density": {"bar": "met", "least_change_taken_as_resolved": "12%"}, "Young's modulus": {"bar": "missed, with an error in a change of 21% (23% among films), against a bar of 11% and 64% for predicting no change", "least_change_taken_as_resolved": "26%"}, "refractive index": {"bar": "missed, with an error in a change of 4.1% among films, against a bar of 3.5% and 19% for predicting no change", "least_change_taken_as_resolved": "7%"}, "dielectric constant κ": {"bar": "missed, with an error in a change of 37% (45% among films), against a bar of 15% and 90% for predicting no change", "least_change_taken_as_resolved": "57%"}, "mean bond length": {"bar": "missed, with an error in a change of 2.7% among films, against a bar of 2% and 22% for predicting no change", "least_change_taken_as_resolved": "4%"}, "mean coordination number": {"bar": "missed, with an error in a change of 13% (15% among films), against a bar of 10% and 69% for predicting no change", "least_change_taken_as_resolved": "17%"}}}, "atoms_in_the_cell": {"Ga": 9, "In": 17, "O": 61, "Sn": 11}, "density_g_per_cm3": 6.465, "youngs_modulus_gpa": 122.487, "mean_coordination": 5.514, "mean_bond_length_angstrom": 2.077, "formation_energy_ev_per_atom": -1.834, "bulk_modulus_gpa": 107.486, "shear_modulus_gpa": 46.748, "failures": [], "structure_from_the_learned_potential": {"cubic_cell_side_angstrom": 10.77, "positions_angstrom": {"Ga": [[10.695, 10.24, 3.376], [8.121, 8.617, 3.993], [2.89, 5.254, 8.991], [1.28, 7.278, 3.758], [2.511, 2.975, 6.952], [1.582, 10.537, 0.137], [4.769, 5.032, 6.919], [1.462, 0.143, 7.771], [6.506, 7.822, 1.426]], "In": [[5.001, 3.046, 2.461], [9.132, 9.977, 9.033], [10.641, 2.433, 1.892], [7.137, 1.967, 10.164], [1.123, 5.161, 0.72], [1.06, 7.898, 9.006], [6.4, 2.208, 5.431], [4.287, 8.005, 9.837], [9.822, 8.343, 1.055], [0.524, 5.263, 6.692], [7.903, 4.076, 7.322], [5.872, 5.034, 10.13], [8.975, 6.385, 9.33], [3.374, 2.372, 9.924], [9.377, 5.359, 4.092], [10.093, 2.121, 5.579], [4.514, 10.637, 7.521]], "O": [[3.841, 9.504, 5.667], [6.197, 3.626, 0.884], [0.275, 9.405, 10.352], [3.194, 9.659, 0.163], [8.129, 7.774, 2.28], [5.307, 8.079, 2.897], [9.543, 1.79, 3.594], [1.639, 1.057, 9.543], [5.786, 9.012, 0.229], [7.392, 6.171, 7.907], [4.692, 5.956, 8.75], [1.177, 0.593, 1.709], [0.417, 3.228, 0.061], [5.135, 6.548, 0.815], [4.915, 0.88, 9.552], [6.664, 8.425, 5.183], [5.425, 8.886, 8.256], [1.308, 3.937, 8.209], [9.437, 10.431, 1.952], [8.187, 2.117, 6.467], [0.852, 5.551, 4.468], [6.623, 2.158, 3.397], [1.232, 3.109, 5.536], [9.088, 7.223, 4.936], [7.706, 5.765, 0.152], [10.341, 6.951, 7.708], [7.506, 4.951, 3.331], [3.079, 7.235, 4.266], [9.395, 4.249, 8.791], [10.047, 4.694, 2.117], [3.817, 1.724, 1.193], [2.191, 6.388, 7.477], [1.068, 8.105, 5.53], [0.051, 9.656, 7.734], [8.594, 2.479, 1.155], [8.521, 8.365, 10.152], [9.013, 1.221, 9.473], [0.337, 8.493, 2.747], [6.626, 3.472, 8.943], [1.705, 3.067, 2.647], [9.561, 4.361, 5.91], [2.968, 4.324, 10.639], [6.143, 4.121, 6.15], [4.175, 10.564, 2.829], [2.026, 6.408, 2.11], [6.66, 0.706, 0.943], [8.281, 8.94, 7.35], [2.887, 1.155, 7.127], [10.663, 6.635, 10.609], [0.136, 1.517, 7.424], [2.542, 6.88, 10.032], [4.088, 4.789, 3.143], [3.843, 3.598, 8.205], [9.465, 9.79, 4.761], [4.859, 6.833, 6.363], [3.272, 4.464, 5.957], [2.607, 9.206, 7.996], [1.207, 0.374, 4.336], [5.709, 0.369, 5.855], [3.777, 2.38, 4.117], [7.042, 10.118, 3.367]], "Sn": [[3.968, 6.657, 2.525], [10.567, 2.643, 9.054], [6.588, 7.791, 7.06], [9.985, 8.485, 6.27], [8.058, 4.402, 1.562], [7.953, 0.921, 2.512], [5.3, 9.707, 4.329], [4.818, 10.701, 0.759], [2.595, 1.109, 3.104], [2.425, 4.12, 4.183], [3.012, 7.822, 6.254]]}}, "structure_relaxed_by_dft": {"cubic_cell_side_angstrom": 10.768, "positions_angstrom": {"Ga": [[10.702, 10.265, 3.376], [8.12, 8.618, 3.993], [2.892, 5.257, 8.984], [1.278, 7.282, 3.756], [2.515, 2.981, 6.941], [1.57, 10.537, 0.15], [4.771, 5.036, 6.92], [1.465, 0.147, 7.774], [6.52, 7.793, 1.411]], "In": [[5.012, 3.051, 2.467], [9.12, 9.979, 9.035], [10.649, 2.456, 1.89], [7.124, 1.96, 10.151], [1.141, 5.184, 0.7], [1.046, 7.896, 9.011], [6.385, 2.204, 5.415], [4.268, 8.013, 9.826], [9.813, 8.352, 1.057], [0.507, 5.273, 6.699], [7.9, 4.075, 7.311], [5.842, 5.023, 10.136], [8.958, 6.388, 9.333], [3.374, 2.372, 9.927], [9.362, 5.37, 4.085], [10.085, 2.129, 5.573], [4.524, 10.643, 7.519]], "O": [[3.844, 9.506, 5.676], [6.195, 3.608, 0.872], [0.26, 9.408, 10.352], [3.19, 9.662, 0.17], [8.142, 7.744, 2.288], [5.318, 8.079, 2.897], [9.584, 1.724, 3.583], [1.632, 1.066, 9.549], [5.771, 8.998, 0.232], [7.383, 6.168, 7.904], [4.69, 5.985, 8.761], [1.168, 0.591, 1.734], [0.439, 3.243, 0.058], [5.129, 6.524, 0.828], [4.923, 0.888, 9.553], [6.658, 8.414, 5.183], [5.437, 8.901, 8.261], [1.315, 3.942, 8.206], [9.431, 10.406, 1.933], [8.179, 2.117, 6.444], [0.843, 5.555, 4.474], [6.641, 2.15, 3.383], [1.23, 3.101, 5.522], [9.089, 7.222, 4.946], [7.688, 5.774, 0.158], [10.323, 6.956, 7.709], [7.487, 4.934, 3.324], [3.084, 7.234, 4.276], [9.41, 4.261, 8.773], [10.045, 4.696, 2.12], [3.82, 1.72, 1.201], [2.181, 6.394, 7.483], [1.066, 8.109, 5.533], [0.048, 9.661, 7.736], [8.603, 2.475, 1.151], [8.499, 8.366, 10.155], [9.013, 1.229, 9.466], [0.342, 8.503, 2.746], [6.645, 3.488, 8.943], [1.721, 3.059, 2.654], [9.552, 4.363, 5.902], [2.994, 4.32, 10.643], [6.141, 4.12, 6.139], [4.172, 10.548, 2.834], [2.033, 6.401, 2.118], [6.673, 0.688, 0.931], [8.276, 8.94, 7.348], [2.902, 1.162, 7.141], [10.646, 6.64, 10.613], [0.14, 1.527, 7.419], [2.521, 6.873, 10.049], [4.09, 4.789, 3.144], [3.862, 3.612, 8.201], [9.467, 9.797, 4.765], [4.85, 6.845, 6.377], [3.263, 4.484, 5.95], [2.618, 9.202, 8.018], [1.244, 0.356, 4.363], [5.718, 0.36, 5.85], [3.796, 2.378, 4.135], [7.044, 10.116, 3.359]], "Sn": [[3.979, 6.659, 2.538], [10.57, 2.646, 9.057], [6.585, 7.792, 7.062], [9.983, 8.492, 6.271], [8.055, 4.396, 1.553], [7.962, 0.909, 2.496], [5.304, 9.699, 4.33], [4.825, 10.695, 0.77], [2.607, 1.111, 3.118], [2.419, 4.133, 4.181], [3.005, 7.828, 6.26]]}}, "run_times": ["melt and quench on the learned potential PET-MAD-S 1.6 (with VASP's single points, to correct its pressure), 6 runs (98 to 101 atoms): 3,669 to 6,786 s each on 16 vCPUs (AMD EPYC).", "r²SCAN+rVV10 relaxation in VASP, 6 runs (98 to 101 atoms): 1,000 to 7,917 s each on 16 vCPUs (AMD EPYC, Intel Xeon).", "r²SCAN response to a field in VASP, 4 runs (98 to 101 atoms): 2,758 to 6,445 s each on 16 vCPUs (AMD EPYC, Intel Xeon).", "r²SCAN+rVV10 force constants in VASP, 4 runs (98 to 101 atoms): 1,404 to 2,479 s each on 16 vCPUs (AMD EPYC, Intel Xeon).", "r²SCAN+rVV10 elastic constants in VASP, 6 runs (98 to 101 atoms): 2,491 to 4,554 s each on 16 vCPUs (AMD EPYC, Intel Xeon).", "HSE06 levels in VASP, 4 runs (98 to 101 atoms): 369 to 567 s each on 16 vCPUs (AMD EPYC).", "r²SCAN optical spectrum in VASP, 4 runs (98 to 101 atoms): 1,522 to 2,019 s each on 16 vCPUs (AMD EPYC, Intel Xeon)."]}